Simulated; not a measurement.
{"formula": "YMg2PaS6", "space_group": "R3", "property": "band gap", "method": {"name": "HSE06, without phonons or spin–orbit coupling, but for the values that name the coupling", "program": "dft", "known_error": "In our three tests on gaps that end in an empty f level, HSE06 without spin–orbit coupling lay 0 to 1.1 eV above the measured optical gap."}, "notes": ["HSE06's band edges were sought on its k-mesh, at points where the ground state's bands lie at or near their edges, and where its own levels pointed to a narrower gap. So a place that symmetry doesn't fix is usually taken from those bands, and is only rough.", "The change that spin–orbit coupling makes to the gap is from HSE06 made self-consistent with it.", "Coordinates of k are in the reciprocal axes of the conventional cell.", "The remaining notes are on the crystal's structure and ground state.", "Few compounds of Pa have been made, so a missing competing phase is likelier than usual."], "structure": {"cell": {"a": 6.638, "c": 18.111}, "sites": [["Y", "3a", 0, 0, 0], ["Mg", "3a", 0, 0, 0.1952], ["Mg", "3a", 0, 0, 0.6998], ["Pa", "3a", 0, 0, 0.5052], ["S", "9b", 0.0237, 0.673, 0.7671], ["S", "9b", 0.0393, 0.3523, 0.2662]], "relaxed_in": "r²SCAN", "starting_structure": "a calculated one from the Alexandria database"}, "values": {"band_gap_eV": 3.21, "gap_type": "indirect", "valence_top_at": "near k = (0.55, −0.27, 0.16)", "conduction_bottom_at": "zone-boundary point k = (0.5, 0, 0.5)", "least_direct_gap_eV": 3.24, "least_direct_gap_at": "zone-boundary point k = (0.5, 0, 0.5)", "band_gap_with_spin_orbit_eV": 3.01, "least_direct_gap_with_spin_orbit_eV": 3.04}, "ground_state": {"method": "r²SCAN", "program": "dft", "energy_above_hull_meV_per_atom": 39, "band_gap_eV": 2.16, "band_gap_with_spin_orbit_eV": 1.96, "magnetic_order": "none"}, "notes_on_the_results": {"notes": ["At their nearest, the two edges' k-points lie 0.30 Å⁻¹ apart."]}, "run_times": {"this_property": ["HSE06 single point with band energies, 2 runs (10 atoms): 26 s (16 k-points, bands at 3 k-points) and 2.3 min (50 k-points, bands at 5 k-points) on 16 vCPUs (Intel Xeon).", "HSE06+SOC single point with band energies (10 atoms, 16 k-points, bands at 3 k-points): 4.1 min on 16 vCPUs (Intel Xeon).", "Together these used 1.8 vCPU-hours."]}}